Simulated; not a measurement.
{"formula": "ThMgZn", "space_group": "P-62m", "property": "optical response and colour of a metal", "method": {"name": "r²SCAN", "program": "dft", "known_error": "In our tests on 21 metals, its reflectance near 633 nm missed the measured one by 4 percentage points in the median, but by 19 to 28 in copper, TiN and AuAl₂, and in an earlier test by 38 in VN."}, "notes": ["The spectrum is that of independent particles, without local fields or spin–orbit coupling. The free electrons' damping isn't calculated, but taken as 0.1 eV. The transitions between bands are smeared by 0.1 eV, and their lifetimes, which would smooth peaks and dips, are left out.", "A reflectance is a flat surface's at normal incidence, and the colour is that of its mirror reflection in daylight. They and ε are means over polarisations. The film is free-standing and has that mean ε, and the sunlight is AM1.5G. The sphere is far smaller than the wavelength, and a value for a range is a mean over photon energy.", "The lowest plasmon is taken as the first energy at which ε₁ rises through zero with an ε₂ under 2, or under 5 if that zero is sharp. The strongest peak of energy loss can lie far higher. Over 8 eV ε₁ often grazes zero, so the plasmon can be many eV wide, and another zero could have counted. Its energy hasn't been tested against measurement."], "structure": {"cell": {"a": 7.347, "c": 4.569}, "sites": [["Th", "3f", 0.4248, 0, 0], ["Mg", "3g", 0.7608, 0, 0.5], ["Zn", "1a", 0, 0, 0], ["Zn", "2d", "1/3", "2/3", 0.5]], "relaxed_in": "r²SCAN", "starting_structure": "a calculated one from the Open Quantum Materials Database"}, "values": {"unscreened_plasma_energy_of_free_electrons_eV": 1.93, "least_unscreened_plasma_energy_over_polarisations_eV": 1.77, "polarisation_of_plasmon_and_onset": "along c", "lowest_plasmon_eV": 12.79, "interband_onset_eV": null, "reflectance_percent": {"450 nm": 66, "550 nm": 71, "633 nm": 73, "650 nm": 74}, "permittivity_at_633_nm": {"ε1": -20, "ε2": 26}, "interband_ε2": {"0.5 eV": 87, "0.75 eV": 67, "1 eV": 65, "1.25 eV": 52, "1.5 eV": 47, "2 eV": 24, "3 eV": 8.1, "5 eV": 4.2}, "plasmonic_quality_−ε1/ε2_at_633_nm": 0.76, "colour_CIELAB": {"L*": 88, "a*": 0, "b*": 4, "C*": 4}, "sunlight_absorbed_by_an_opaque_piece_percent": 31, "daylight_through_a_10_nm_film_percent": 20, "width_of_hyperbolic_range_eV": 0.0, "absorption_of_a_small_sphere_in_water_um2_per_um3": {"400 to 700 nm": 16, "700 to 1350 nm": 2.9}, "mean_interband_ε2_from_800_to_2500_nm": 62}, "ground_state": {"method": "r²SCAN", "program": "dft", "energy_above_hull_meV_per_atom": 0, "magnetic_order": "none"}, "notes_on_the_results": {"notes": ["The free electrons' plasma energy is 1.93 eV (1.8 across c and 2.2 along c). The plasmon is given for light polarised along c, where the crystal conducts best. That polarisation's ε₁ first rises through zero at 0.16 eV, but with an ε₂ of 233 that is too damped to count as a plasmon. The lowest zero that is sharp, or has little loss, is the plasmon at 12.79 eV.", "Up to 8 eV, the mean ε₂ of the transitions between bands has a local peak of 6.7 at 5.8 eV. For light polarised along c, the ε₂ of the transitions between bands is already over 1 at 0.3 eV, the lowest energy that is looked at, so no onset is given. A clear window, in which it stays under 1 just above the plasmon, is looked for only where the plasmon lies under 5 eV.", "At 633 nm, depending on the polarisation, it reflects 75% across c and 70% along c, a contrast of 6 points by the unrounded values.", "Between 0.5 and 5 eV, a small sphere of it in water absorbs with its most prominent peak at 4.60 eV, where its cross-section for each volume is 123 μm² per μm³ and ε is −2.6 + 3.0i for the polarisation that absorbs most. The sphere's plasmon needs ε₁ near −3.5 and a small ε₂.", "From 4.20 eV to 4.42 eV, ε₁ is negative for one polarisation and positive for another, and that is the widest of several such stretches. But to count as hyperbolic it has to be larger in size than ε₂ in both, and no such range is 0.05 eV wide. Within that stretch it comes nearest at 4.32 eV, where ε is −3.7 + 3.8i across c and 0.56 + 6.7i along c."]}, "run_times": {"this_property": ["r²SCAN single point with independent-particle optics (9 atoms, 360 k-points, 148 bands, k·p interpolation between the k-points): 2.0 min on 4 vCPUs (Intel Xeon)."]}}